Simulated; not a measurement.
{"formula": "Rb2CuGeCl5", "space_group": "Cmc2_1", "property": "relaxed structure and formation energy", "method": {"name": "r²SCAN+rVV10", "program": "dft"}, "notes": ["The hull is built from a list of measured and predicted phases of these elements, in the same method. Most of those were relaxed by a learned potential and then loosely by DFT, which in a few left the potential's cell as it was.", "In our tests the cohesive energies of 22 transition metals missed by 0.4 eV per atom on average, and a compound carries its elements' errors in proportion.", "A label such as Rb1 counts that element's sites, in the structure's order.", "The formation energy is relative to bcc Rb, fcc Cu, diamond Ge and Cl₂ molecules.", "Our list of phases has no other structure of this formula, so none was compared.", "r²SCAN binds monovalent Cu in halides too weakly against divalent Cu and the metal, by 0.3 to 0.5 eV for each Cu atom in our tests against measurement. So it makes the real CuCl, CuBr and CuI unstable, and halides with less Cu too stable.", "r²SCAN+rVV10 puts Cu's and Ag's filled d levels too high, so such a compound's gap is typically 1 to 2 eV too narrow, and can close."], "values": {"formation_energy_eV_per_atom": -1.484, "energy_above_hull_meV_per_atom": 59, "cohesive_energy_eV_per_atom": 3.31, "band_gap_eV": 1.58, "gap_is_direct": true, "least_direct_gap_eV": 1.58, "density_g_per_cm3": 3.35, "volume_Å3_per_atom": 26.7, "magnetic_order": "none", "dimensions_of_bonding": 3, "is_polar": true, "nearest_neighbours_Å": {"Cu–Cl": 2.23, "Ge–Cl": 2.38, "Rb–Cl": 3.16}, "neighbours": {"Rb1 and Rb2": "8 Cl at 3.16 to 3.42 Å", "Cu": "3 Cl (1 at 2.23 and 2 at 2.25 Å) [CuCl₃ trigonal plane]", "Ge": "5 Cl (1 at 2.38, 2 at 2.69 and 2 at 2.70 Å) [GeCl₅ square pyramid]", "Cl1": "2 Cu at 2.25 Å (125° apart) and 2 Rb at 3.31 and 3.42 Å", "Cl2 and Cl3": "2 Ge at 2.69 to 2.70 Å (95 to 96° apart) and 3 Rb at 3.26 to 3.35 Å", "Cl4": "1 Ge at 2.38 Å and 4 Rb (2 at 3.36 and 2 at 3.38 Å)", "Cl5": "1 Cu at 2.23 Å and 4 Rb (2 at 3.16 and 2 at 3.20 Å)"}, "shortest_distances_of_other_pairs_Å": {"Cu–Ge": 3.86, "Rb–Rb": 3.99, "Cu–Cu": 3.99, "Ge–Ge": 3.99}, "lowest_mixture_of_other_formulas": [{"formula": "Rb2GeCl6", "space_group": "Fm-3m", "share_of_atoms": 0.5, "formation_energy_eV_per_atom": -1.708, "structure_is_by_analogy": true}, {"formula": "RbGeCl3", "space_group": "P2_1/m", "share_of_atoms": 0.278, "formation_energy_eV_per_atom": -1.565, "structure_is_from": "the Materials Project"}, {"formula": "RbCl", "space_group": "Pm-3m", "share_of_atoms": 0.111, "formation_energy_eV_per_atom": -2.282, "structure_is_from": "the Materials Project"}, {"formula": "Cu", "share_of_atoms": 0.111}], "energy_above_that_mixture_meV_per_atom": 59}, "structure": {"cell": {"a": 3.994, "b": 18.567, "c": 12.96}, "sites": [["Rb", "4a", 0, 0.1186, 0], ["Rb", "4a", 0, 0.1197, 0.3977], ["Cu", "4a", 0, 0.4705, 0.2112], ["Ge", "4a", 0, 0.2073, 0.6979], ["Cl", "4a", 0, 0.0345, 0.6315], ["Cl", "4a", 0, 0.2913, 0.0584], ["Cl", "4a", 0, 0.2904, 0.3384], ["Cl", "4a", 0, 0.3354, 0.6976], ["Cl", "4a", 0, 0.4881, 0.3816]], "relaxed_in": "r²SCAN+rVV10", "before_relaxation": {"source": "a calculated one from the Alexandria database", "space_group": "Cmc2_1", "cell": {"a": 4.072, "b": 19.238, "c": 13.331}, "sites": [["Rb", "4a", 0, 0.1143, 0], ["Rb", "4a", 0, 0.1232, 0.399], ["Cu", "4a", 0, 0.4669, 0.2224], ["Ge", "4a", 0, 0.2111, 0.6927], ["Cl", "4a", 0, 0.0419, 0.6456], ["Cl", "4a", 0, 0.2865, 0.0559], ["Cl", "4a", 0, 0.2938, 0.3296], ["Cl", "4a", 0, 0.3365, 0.6971], ["Cl", "4a", 0, 0.4929, 0.3878]]}}, "notes_on_the_results": {"notes": ["DFT reaches this structure both by itself and after a learned potential has taken the relaxation's first steps. No distortion of lower symmetry was looked for, except any that an order of spins or orbitals brings, so the crystal may be unstable against one.", "Through its 3 Cl, Cu shares corners with 2 Cu (Cu–Cl–Cu 125°). Through its 5 Cl, Ge shares edges with 2 Ge. That count leaves out Rb.", "The RbCl in the mixture lies 5 meV per atom below its usual form, which is in space group Fm-3m (COD 9009736).", "No moments survive from a start with parallel spins.", "The band gap is direct, at Γ."], "on_the_method": {"known_error": "On compounds with a large volume per atom in our tests, it missed measured formation enthalpies by 0.06 eV per atom and volumes by 1.7% on average. Its competing phases and elements may have used any of our builds. Put on one zero, their energies agreed within 0.13 meV per atom in nine of ten, but about one magnetic run in fifty ended in another state."}}, "run_times": {"relaxation_and_ground_state": ["The learned potential PET-MAD, first guess at the structure, which DFT may not use (18 atoms): 14 s on 4 vCPUs (AMD EPYC).", "r²SCAN+rVV10 single point, 2 runs (18 atoms, 20 k-points, spin-polarised): 22 s each on 4 vCPUs (Intel Xeon).", "r²SCAN+rVV10 single point (18 atoms, 80 k-points): 7 s on 16 vCPUs (AMD EPYC).", "r²SCAN+rVV10 relaxation (18 atoms, 20 k-points, 7 steps): 17 s on 16 vCPUs (Intel Xeon).", "r²SCAN+rVV10 relaxation (18 atoms, 10 k-points, 7 steps): 55 s on 4 vCPUs (Intel Xeon).", "r²SCAN+rVV10 single point with band energies (18 atoms, 20 k-points, bands at 48 k-points): 20 s on 16 vCPUs (Intel Xeon).", "r²SCAN+rVV10 single point with band energies (18 atoms, 20 k-points, bands at 4 k-points): 16 s on 4 vCPUs (Intel Xeon).", "Together these used 20 vCPU-minutes."]}}